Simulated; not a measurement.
{"formula": "Tl3SbS4", "space_group": "P-1", "property": "relaxed structure and formation energy", "method": {"name": "r²SCAN+rVV10", "program": "our DFT code", "known_error": "On compounds with a large volume per atom in our tests, it missed measured formation enthalpies by 0.06 eV per atom and volumes by 1.7% on average. Its competing phases and elements may have used any of our builds. Put on one zero, their energies agreed within 0.13 meV per atom in nine of ten, but about one magnetic run in fifty ended in another state."}, "notes": ["The values with spin–orbit coupling rest on a further run, with no atom moved. All the others leave it out. In our tests on six compounds, our DFT code and VASP differed by 0.01 eV per atom on average in the coupling's effect on the formation energy.", "The hull is built from a list of measured and predicted phases of these elements, in the same method. Most of those were relaxed by a learned potential and then loosely by DFT, which in a few left the potential's cell as it was.", "Without spin–orbit coupling, which lowers free atoms of Tl, Pb, Bi and Po, the cohesive energy is too high.", "A label such as Tl1 counts that element's sites, in the structure's order.", "The formation energy is relative to hcp Tl, rhombohedral Sb and orthorhombic S₈.", "Our list of phases has no other structure of this formula, so none was compared.", "The gap in r²SCAN+rVV10 is typically 20 to 30% too narrow, by our tests."], "structure": {"cell": {"a": 6.261, "b": 6.353, "c": 11.623, "alpha": 94.55, "beta": 98.6, "gamma": 103.88}, "sites": [["Tl", "2i", 0.0409, 0.0566, 0.2875], ["Tl", "2i", 0.2281, 0.7766, 0.006], ["Tl", "2i", 0.291, 0.7611, 0.4867], ["Sb", "2i", 0.442, 0.4784, 0.7567], ["S", "2i", 0.1866, 0.5456, 0.2289], ["S", "2i", 0.2444, 0.3135, 0.5683], ["S", "2i", 0.2816, 0.2978, 0.9037], ["S", "2i", 0.4433, 0.8485, 0.7732]], "relaxed_in": "r²SCAN+rVV10", "before_relaxation": {"source": "a measured one from the Crystallography Open Database", "space_group": "P1", "cell": {"a": 6.285, "b": 6.364, "c": 11.647, "alpha": 94.61, "beta": 98.51, "gamma": 103.93}, "sites": [["Tl", "1a", 0, 0, 0], ["Tl", "1a", 0.0491, 0.9669, 0.4772], ["Tl", "1a", 0.2513, 0.6988, 0.1958], ["Tl", "1a", 0.3364, 0.8148, 0.7713], ["Tl", "1a", 0.5051, 0.5205, 0.4878], ["Tl", "1a", 0.5821, 0.5174, 0.9764], ["Sb", "1a", 0.7274, 0.2376, 0.2433], ["Sb", "1a", 0.8426, 0.2866, 0.7283], ["S", "1a", 0.0128, 0.4653, 0.5821], ["S", "1a", 0.047, 0.4468, 0.9129], ["S", "1a", 0.1023, 0.2111, 0.2525], ["S", "1a", 0.4801, 0.3068, 0.7117], ["S", "1a", 0.5425, 0.0703, 0.0543], ["S", "1a", 0.5757, 0.0581, 0.3882], ["S", "1a", 0.7321, 0.6017, 0.263], ["S", "1a", 0.844, 0.9132, 0.7182]]}}, "values": {"formation_energy_eV_per_atom": -0.387, "energy_above_hull_meV_per_atom": 0, "cohesive_energy_eV_per_atom": 3.16, "band_gap_eV": 1.55, "gap_is_direct": false, "least_direct_gap_eV": 1.75, "density_g_per_cm3": 6.51, "volume_Å3_per_atom": 27.54, "magnetic_order": "none", "formation_energy_with_spin_orbit_eV_per_atom": -0.329, "band_gap_with_spin_orbit_eV": 1.48, "least_direct_gap_with_spin_orbit_eV": 1.69, "dimensions_of_bonding": 3, "is_polar": false, "nearest_neighbours_Å": {"Sb–S": 2.34, "Tl–S": 3.03}, "neighbours": {"Tl1": "7 S at 3.13 to 3.62 Å and 1 Tl at 3.52 Å", "Tl2": "8 S at 3.09 to 3.58 Å", "Tl3": "5 S at 3.03 to 3.29 Å and 2 Tl at 3.46 and 3.52 Å [1 more S at 3.65 Å]", "Sb": "4 S (1 at 2.34, 2 at 2.35 and 1 at 2.37 Å) [SbS₄ tetrahedron]", "S1": "1 Sb at 2.35 Å and 5 Tl (3 at 3.09 to 3.18 and 2 at 3.58 to 3.62 Å)", "S2, S3 and S4": "1 Sb at 2.34 to 2.37 Å and 5 Tl at 3.03 to 3.56 Å"}, "shortest_distances_of_other_pairs_Å": {"Tl–Sb": 3.85}, "lowest_mixture_of_other_formulas": [{"formula": "Tl3SbS3", "space_group": "R3m", "share_of_atoms": 0.656, "formation_energy_eV_per_atom": -0.427, "structure_is_from": "the Materials Project"}, {"formula": "Tl2S5", "space_group": "P2_12_12_1", "share_of_atoms": 0.219, "formation_energy_eV_per_atom": -0.2, "structure_is_from": "the Materials Project"}, {"formula": "TlSbS2", "space_group": "P-1", "share_of_atoms": 0.125, "formation_energy_eV_per_atom": -0.419}], "energy_above_that_mixture_meV_per_atom": -11}, "measured": ["Measured at an unlisted temperature, in space group P1: a = 6.285 Å, b = 6.364 Å, c = 11.647 Å, α = 94.61°, β = 98.51° and γ = 103.93° (Zeitschrift für Kristallographie 157, 299, 1981; COD 8103549). The relaxed volume is 0.8% smaller. The relaxed crystal is more symmetric than the measured one: its cell's shape differs by strains of up to 0.2%, and its atoms are displaced by up to 0.10 Å.", "Measured on Tl3SbS4 (P1): density 6.45 g/cm³ (X-ray density, X-ray diffraction).", "Measured on Tl3SbS4 (P1): volume 27.74 Å³/atom (diffraction)."], "notes_on_the_results": {"notes": ["DFT reaches this structure both by itself and after a learned potential has taken the relaxation's first steps. No distortion of lower symmetry was looked for, except any that an order of spins or orbitals brings, so the crystal may be unstable against one.", "The crystal's relaxation began in space group P1 with 16 atoms in the primitive cell, and ended within 0.03 Å of the higher symmetry of space group P-1.", "Through its 7 S, Tl1 shares faces with 2 Tl, edges with 7 Tl and 2 Sb, and corners with 8 Tl and 3 Sb. Through its 8 S, Tl2 shares faces with 4 Tl, edges with 4 Tl and 2 Sb, and corners with 10 Tl and 4 Sb. Through its 5 S, Tl3 shares edges with 6 Tl and 2 Sb, and corners with 8 Tl (Tl–S–Tl 116 to 154°) and 1 Sb. Through its 4 S, Sb shares edges with 6 Tl, and corners with 8 Tl.", "No moments survive from a start with parallel spins.", "The band gap is indirect, from a point near k = (0.53, −0.14, 0.02) to a point near k = (0.3, 0.31, −0.34). At their nearest, the two edges' k-points lie 0.28 Å⁻¹ apart. The least direct gap lies at a point near k = (0.33, 0.29, −0.25). Here k is in the reciprocal axes of the conventional cell."]}, "run_times": {"relaxation_and_ground_state": ["Our DFT code, r²SCAN+rVV10 single point, 2 runs (16 atoms, 24 k-points, spin-polarised): 13 to 14 s each on 16 vCPUs (AMD EPYC).", "Our DFT code, r²SCAN+rVV10 single point (16 atoms, 18 k-points): 16 s on 4 vCPUs (AMD EPYC).", "Our DFT code, r²SCAN+rVV10 relaxation, 3 runs (16 atoms): from 12 s (18 k-points, 4 steps) to 23 s (100 k-points, 2 steps) on 16 vCPUs (AMD EPYC), summing to 52 s.", "Our DFT code, r²SCAN+rVV10 single point with band energies, 3 runs (16 atoms, 24 k-points): from 15 s (bands at 30 k-points) to 23 s (bands at 82 k-points) on 16 vCPUs (AMD EPYC), summing to 60 s.", "Our DFT code, r²SCAN+rVV10+SOC single point with band energies (16 atoms, 18 k-points, bands at 17 k-points): 29 s on 16 vCPUs (AMD EPYC).", "Together these used 46 vCPU-minutes."]}}